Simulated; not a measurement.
{"formula": "C4H7LiO6", "space_group": "P2_1/c", "property": "refractive index and optical absorption", "method": {"name": "r²SCAN+rVV10 by independent particles, moved to HSE06's gap, without excitons, local fields, phonons or spin–orbit coupling", "program": "dft", "known_error": "In our tests on 54 crystals with direct gaps over 1.2 eV, it missed the refractive index measured below the gap by 3% on average, while Abbe numbers were about a quarter too high, and absorption near the edge was often only half the measured."}, "notes": ["Local fields would lower the index and the absorption most for light polarised perpendicular to its chains.", "Coordinates of k are in the reciprocal axes of the conventional cell.", "The remaining notes are on the crystal's structure and ground state.", "The gap in r²SCAN+rVV10 is typically 20 to 30% too narrow, by our tests."], "structure": {"cell": {"a": 5.778, "b": 5.775, "c": 19.391, "beta": 106.16}, "sites": [["Li", "4e", 0.0101, 0.1004, 0.2258], ["H", "4e", 0.0166, 0.2498, 0.5907], ["H", "4e", 0.0252, 0.7443, 0.0322], ["H", "4e", 0.1356, 0.7447, 0.6683], ["H", "4e", 0.1458, 0.2423, 0.8538], ["H", "4e", 0.3966, 0.2461, 0.5045], ["H", "4e", 0.4142, 0.2491, 0.2731], ["H", "4e", 0.4247, 0.2263, 0.195], ["C", "4e", 0.1657, 0.7488, 0.4449], ["C", "4e", 0.1899, 0.7473, 0.0157], ["C", "4e", 0.3509, 0.7417, 0.4051], ["C", "4e", 0.4104, 0.7467, 0.0779], ["O", "4e", 0.0038, 0.2237, 0.8122], ["O", "4e", 0.2856, 0.729, 0.3389], ["O", "4e", 0.3114, 0.2374, 0.2237], ["O", "4e", 0.3809, 0.244, 0.4329], ["O", "4e", 0.382, 0.7514, 0.6392], ["O", "4e", 0.4206, 0.2483, 0.0609]], "relaxed_in": "r²SCAN+rVV10", "starting_structure": "a measured one from the Crystallography Open Database"}, "values": {"refractive_index_at_long_wavelengths": 1.63, "electronic_permittivity": 2.66, "refractive_index_at_589_nm": 1.66, "refractive_index_at_589_nm_by_polarisation": {"along b": 1.45, "nearly perpendicular to the bc plane": 1.62, "at 4° from c": 1.88}, "birefringence_at_long_wavelengths": 0.385, "birefringence_at_589_nm": 0.43, "abbe_number": 29, "onset_of_direct_absorption_at_1_per_μm_eV": 4.61, "onset_above_band_gap_eV": 0.1, "onset_of_direct_absorption_at_10_per_μm_eV": 4.74, "direct_absorption_at_589_nm_per_μm": 0, "efficiency_of_an_ideal_solar_cell_0.5_μm_thick_by_direct_absorption_percent": 0.0}, "ground_state": {"method": "r²SCAN+rVV10", "program": "dft", "energy_above_hull_meV_per_atom": 116, "magnetic_order": "none"}, "notes_on_the_results": {"notes": ["Every transition is moved up by 1.10 eV, which makes the least direct gap 4.51 eV, as in HSE06. That is also its band gap. The calculated cell is nearly 2 copies of a smaller one, whose bands it folds together, so the least direct gap here may be an indirect gap of that smaller cell.", "The transition across r²SCAN+rVV10's least direct gap, at the zone-boundary point k = (0.5, 0, 0) in this cell's folded zone, is forbidden or nearly so: its Kane energy 2|p|²/m is under 0.01 eV. The first transition at that point whose mean Kane energy is 1 eV or more lies 0.42 eV higher.", "Some polarisation reaches 1 per μm at 4.59 eV, and at 4.84 eV all of them do, a spread of 0.25 eV. The first polarisation lies at 6° from c and the last nearly perpendicular to the bc plane, 89° apart.", "Up to 12 eV, the mean ε₂, smoothed by 0.1 eV, has peaks of 3.6 at 5.6 eV, 1.8 at 8.4 eV, 1.6 at 9.0 eV and 1.4 at 10.3 eV.", "The onsets share the error of HSE06's gap. In our tests on crystals other than halides to which it gave 4 to 6 eV, HSE06 missed 14 measured band gaps by 0.4 eV on average, nearly always too narrow, and 28 edges of absorption by as much, either way."]}, "run_times": {"this_property": ["HSE06 single point with band energies (72 atoms, 12 k-points, bands at 7 k-points): 34 s on 16 vCPUs (AMD EPYC).", "r²SCAN+rVV10 single point with independent-particle optics (72 atoms, 32 k-points, 16-point k-mesh for the optics, 284 bands, k·p interpolation between the k-points): 53 s on 16 vCPUs (AMD EPYC).", "r²SCAN+rVV10 single point with independent-particle optics (72 atoms, 32 k-points, 1 k-point for the optics, 97 empty bands): 42 s on 16 vCPUs (AMD EPYC).", "Together these used 34 vCPU-minutes."]}}